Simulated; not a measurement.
{"formula": "CuAgAu2", "space_group": "P4/mmm", "property": "Mössbauer parameters", "of": {"nucleus": "197Au"}, "method": {"name": "r²SCAN", "program": "dft", "known_error": "Those of linear gold(I) were 11 to 38% too small, and those of square-planar gold(III) up to 1.9 mm/s off, most of all where the measured one is near zero."}, "notes": ["Spin–orbit coupling is left out, which can move the gradients at and beside Au. In our tests it moved some heavy elements' by next to nothing, and Bi's in Bi₂Se₃ by over half."], "caution": "The crystal's structure or ground state is in some doubt; see the notes after the results.", "structure": {"cell": {"a": 4.02, "c": 3.964}, "sites": [["Cu", "1a", 0, 0, 0], ["Ag", "1c", 0.5, 0.5, 0], ["Au", "2e", 0, 0.5, 0.5]], "relaxed_in": "r²SCAN", "starting_structure": "a calculated one from the Alexandria database"}, "values": {"sites": {"Au": {"isomer_shift_mm_per_s": null, "quadrupole_splitting_mm_per_s": 0.7, "Vzz_1e21_V_per_m2": 6.5, "asymmetry": 0.34, "Vzz_axis": "along c"}}}, "ground_state": {"method": "r²SCAN", "program": "dft", "energy_above_hull_meV_per_atom": 45, "magnetic_order": "none"}, "notes_on_the_results": {"notes": ["The parameters are for atoms at rest. Velocities are for the γ ray of 77.3 keV. The splitting has the sign of eQVzz, for the ground level's tabulated quadrupole moment Q of +547 mb (Stone, IAEA, INDC(NDS)-0833, 2021).", "At Au the isomer shift comes out as +0.93 mm/s.", "By Löwdin's projections in the DFT code, Au's d orbitals hold 9.77 electrons, and dxy + dx²−y² − (dxz + dyz)/2 − dz² is −0.01, with z along the axis of Vzz. These counts move charge from anions to cations, so they compare only between sites with like neighbours, and to about 0.03 electron. A positive imbalance makes Vzz more positive, but uneven p orbitals, which aren't counted, often outweigh it.", "The isomer shift is against a source in Pt, from the density at the nucleus by a straight line that is fitted to the measured shifts of 12 sites. It misses those by nearly a fifth of their range, so the shift isn't given as a value.", "The remaining notes are on the crystal's structure and ground state.", "The crystal lies 45 meV per atom above another structure of this formula, one from Alexandria in space group P4/mmm too but with its atoms arranged differently."]}, "run_times": {"this_property": ["r²SCAN single point with electric field gradients (4 atoms, 15,200 k-points): 2.1 min on 4 vCPUs (Intel Xeon).", "r²SCAN single point with electric field gradients on a coarser k-mesh as a check (4 atoms, 6,000 k-points): 31 s on 4 vCPUs (Intel Xeon).", "r²SCAN single point (4 atoms, 3,168 k-points): 21 s on 4 vCPUs (Intel Xeon).", "Together these used 12 vCPU-minutes."]}}